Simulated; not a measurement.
{"formula": "Sc2Cu3Zn", "space_group": "P6_3/mmc", "property": "orbital make-up of the electronic states", "method": {"name": "r²SCAN, with Löwdin's projections of the states", "program": "our DFT code", "known_error": "In our tests on 61 crystals, our DFT code and VASP agreed within 0.05 eV on a centre and 1 point on a share nine times in ten, but another choice of orbitals often changes a share by 10 to 60% of itself, and typically moves a centre by 0.1 eV, or by 0.3 for an early metal's d and 0.7 for a metal's p."}, "notes": ["Our DFT code projects the states on free atoms' orbitals, made orthogonal by Löwdin's method, and our own script averages over energy, so counts and shares are approximate.", "A shell's centre is the mean energy of the middle 80% of its filled states, over all its element's atoms, and its marks are the means around their 10% and 90% points. Its count includes its share of the bonds, so a formally empty shell has one too.", "In our tests against measurement (in arXiv:1505.05245 and arXiv:2007.11150), r²SCAN put the d states of Zn and Cd 1.6 to 3.2 eV too high.", "Energies are from the Fermi level, and states are counted down to −12 eV, or −17 for Sc 3d and Zn 3d. A shell may have gaps between its marks, so its centre is a mean and needn't be a level. Weight in a distant band can pull a mark far out, and the centre too.", "Densities of states are of both spins, and are converged to about 5%, except beside narrow peaks and in dips. Those at the Fermi level are averaged over about 0.1 eV, so beside a steep edge they take in its tail.", "The rest of the states lies in shells that aren't named, such as most elements' outer s, or in no orbital, as between the atoms. Most metals' empty p shells aren't projected on, so their neighbours' counts and shares take in part of that weight.", "The d shell of Sc is wide enough to take in part of the neighbours' states, so its weight in the filled states and at the Fermi level can be too high."], "values": {"filled_shells": {"Sc 3d": {"electrons_per_atom": 2.0, "centre_eV": -1.87, "lower_mark_eV": -4.9, "upper_mark_eV": -0.2}, "Cu 3d": {"electrons_per_atom": 9.7, "centre_eV": -3.29, "lower_mark_eV": -4.2, "upper_mark_eV": -2.3}, "Zn 3d": {"electrons_per_atom": 9.9, "centre_eV": -7.32, "lower_mark_eV": -7.5, "upper_mark_eV": -7.1}}, "states_at_the_fermi_level_per_eV_per_atom": 0.64, "mean_states_per_eV_per_atom_in_ranges_from_the_fermi_level": {"−1.5 to 0 eV": 0.55, "−0.3 to 0 eV": 0.62, "0 to 0.3 eV": 0.67, "0 to 1.5 eV": 0.84}, "shares_at_the_fermi_level_percent": {"Sc 3d": 56, "Cu 3d": 9, "the rest": 35}, "states_at_the_fermi_level_per_eV_per_atom_of_its_element": {"Sc 3d": 1.07, "Cu 3d": 0.11, "Zn 3d": 0.013}}, "structure": {"cell": {"a": 5.087, "c": 8.104}, "sites": [["Sc", "4f", "1/3", "2/3", 0.0563], ["Cu", "6h", 0.8306, 0.6612, 0.25], ["Zn", "2a", 0, 0, 0]], "relaxed_in": "r²SCAN", "starting_structure": "a calculated one from the Alexandria database"}, "ground_state": {"method": "r²SCAN", "program": "our DFT code", "energy_above_hull_meV_per_atom": 5, "magnetic_order": "none"}, "notes_on_the_results": {"notes": ["Within 1.5 eV of the Fermi level the density of states, per eV and atom and averaged over about 0.1 eV, is highest (1.37) at +0.95 eV. It stays above half of that from +0.23 to +1.08 eV. Within 1.5 eV of the Fermi level it is lowest (0.26) at +1.25 eV."]}, "run_times": {"this_property": ["Our DFT code, r²SCAN single point with density of states (12 atoms, 320 k-points, 1,800-point k-mesh for the density of states): 18 s on 16 vCPUs (AMD EPYC)."]}}